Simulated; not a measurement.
{"formula": "NiNb2O6", "space_group": "Pbcn", "property": "electric field gradients and quadrupole couplings", "method": {"name": "r²SCAN+U (U = 2.4 eV on Ni)", "program": "our DFT code", "known_error": "In our tests on 74 crystals, none a known magnet or with a U, 83 quadrupole couplings lay typically 10% from the measured ones, but small ones can be far off, and in four salts with nearly degenerate d orbitals Fe's Mössbauer splittings were mostly 1.6 to 3 times too large."}, "notes": ["The gradients are for atoms at rest. Vzz is the tensor's principal value of largest size. A coupling is the size of eQVzz/h, for the isotope's tabulated quadrupole moment Q (Stone, IAEA, INDC(NDS)-0833, 2021). A site's number counts its element's sites in the structure's order.", "The gradient at Ni is less sure than the known error says. In our repeats of gradients over 0.3 × 10²¹ V/m² that passed our other checks, our DFT code's and VASP's sizes differed by over a quarter at 17 of 48 sites of Ni and 12 of 44 of Ir, against 4% of all others.", "The gradients are those of the magnetic state, whose order, uneven filling of the orbitals or slight distortion can give a site a gradient or an asymmetry that the structure's symmetry forbids. Where it makes a site's atoms differ, the largest is given. An NQR line leaves out the hyperfine field of that order, which would split it.", "The remaining notes are on the crystal's structure and ground state.", "In our tests on oxides of divalent Mn or Ni, the gap in r²SCAN with a U was mostly too narrow, by up to 1.8 eV.", "r²SCAN+U can choose the wrong magnetic order, or give one to a crystal that really has none."], "caution": "Some of these results are doubtful; see the notes after them.", "structure": {"cell": {"a": 14.083, "b": 5.701, "c": 5.021}, "sites": [["Ni", "4c", 0, 0.1545, 0.25], ["Nb", "8d", 0.1588, 0.3174, 0.7456], ["O", "8d", 0.0787, 0.1156, 0.9108], ["O", "8d", 0.0945, 0.3929, 0.4213], ["O", "8d", 0.2442, 0.3763, 0.0751]], "relaxed_in": "r²SCAN+U (U = 2.4 eV on Ni)", "starting_structure": "a measured one from the Crystallography Open Database"}, "values": {"sites": {"Ni": {"Vzz_1e21_V_per_m2": -1.15, "asymmetry": 0.15, "isotope": "61Ni", "quadrupole_coupling_size_MHz": 4.49, "highest_NQR_line_MHz": 2.25}, "Nb": {"Vzz_1e21_V_per_m2": 7.87, "asymmetry": 0.27, "Vzz_axis": "at 47° to its shortest bond (to O)", "isotope": "93Nb", "quadrupole_coupling_size_MHz": 60.9, "highest_NQR_line_MHz": 10.1}, "O1": {"Vzz_1e21_V_per_m2": -2.01, "asymmetry": 0.98, "isotope": "17O", "quadrupole_coupling_size_MHz": 1.24, "highest_NQR_line_MHz": 0.33}, "O2": {"Vzz_1e21_V_per_m2": 3.34, "asymmetry": 0.87, "isotope": "17O", "quadrupole_coupling_size_MHz": 2.07, "highest_NQR_line_MHz": 0.558}, "O3": {"Vzz_1e21_V_per_m2": -3.37, "asymmetry": 0.62, "isotope": "17O", "quadrupole_coupling_size_MHz": 2.08, "highest_NQR_line_MHz": 0.587}}}, "ground_state": {"method": "r²SCAN+U", "program": "our DFT code", "energy_above_hull_meV_per_atom": 0, "magnetic_order": "ferromagnetic", "kind_of_order_is_decided_in_this_method": false}, "notes_on_the_results": {"notes": ["By Löwdin's projections, Nb's d orbitals hold 3.02 electrons, and dxy + dx²−y² − (dxz + dyz)/2 − dz² is +0.05, with z along the axis of Vzz. These counts move charge from anions to cations, so they compare only between sites with like neighbours, and to about 0.03 electron. A positive imbalance makes Vzz more positive, but uneven p orbitals, which aren't counted, often outweigh it.", "Where the asymmetry is near 1, Vzz's sign and axis say little.", "The remaining notes are on the crystal's structure and ground state.", "The magnetic order is undecided, since the lowest states are too close to rank with confidence.", "The gap depends on the order: in r²SCAN+U and on the same k-points, another state, with opposed spins and no net moment, has a gap that is 0.15 eV wider."]}, "run_times": {"this_property": ["Our DFT code, r²SCAN+U single point with electric field gradients (36 atoms, 100 k-points, spin-polarised): 81 s on 16 vCPUs (Intel Xeon).", "Our DFT code, r²SCAN+U single point (36 atoms, 100 k-points, spin-polarised): 83 s on 16 vCPUs (Intel Xeon).", "Together these used 44 vCPU-minutes."]}}